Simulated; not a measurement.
{"material": "amorphous Si₄₄Ca₄₀Al₁₆ oxide", "nominal_atomic_percent": {"Al": 6.35, "Ca": 15.87, "O": 60.32, "Si": 17.46}, "how_its_cells_were_made": "The learned potential PET-MAD-S 1.6 cooled 6 melts of about 99 atoms (starting temperature 3800 to 4400 K) at 84 to 96 K/ps, with its pressure corrected to DFT's, to 45% of their starting temperature, and then to 300 K in a few ps. VASP, in r²SCAN+rVV10 without spin, then relaxed each glass's atoms and volume at 0 K. Springs kept the hot anions from pairing. So fast a quench leaves more disorder than a real glass has, and the composition may really crystallise or unmix.", "cells": 6, "density": {"method": "The volume that VASP's r²SCAN+rVV10 gave after the learned potential's quench.", "known_error": "It was 4% from the measured density (root mean square) in 45 oxide glasses and dense films.", "g_per_cm3": 2.76}, "thermal_conductivity": {"method": "Calculated by the harmonic theory of Allen and Feldman, in r²SCAN+rVV10 without spin, by our plane-wave PAW DFT code. That relaxed each cell's atoms again at its volume, to 0.003 eV/Å, and found its force constants by perturbation theory, at 500 eV and Γ. They were interpolated to 4×4×4 wavevectors, with the long-ranged forces of the Born charges. A mode's diffusivity sums its couplings to the others by the heat flux, and we gave that sum's delta function a Gaussian's standard deviation of 1.2 to 1.3 meV, which is four spacings of the lower half of the modes. The modes have Bose–Einstein statistics, and the structure is frozen at every temperature. Anharmonicity, the long free paths of sound waves, any electrons' heat and a film's interfaces are left out.", "known_error": "It usually reads low, and it failed its check on films. For about 55 bulk oxide glasses at room temperature, it gave a median 0.8 of the measured value, and 0.65 to 1.1 for eight in ten. About a quarter of those were measured as diffusivities, which we multiplied by our own heat capacities. For 19 oxide and nitride films the median was 0.8 too, but that range was 0.5 to 1.6, and it predicted the changes between one laboratory's films no better than assuming none. In–Zn and In–Ga–Zn oxides read 0.45 to 0.75, and no oxide of Hf or Zr could be checked. Other temperatures are nearly unchecked, and the cold values can be much lower still, as Si₃N₄'s was at 100 K.", "numerical_tests": "In tests on three to fourteen oxide cells each, other k-points, a higher cutoff or HSE06 moved the value at 300 K by under 2%. Twice the atoms moved Al₂O₃'s by 2%, and SiO₂'s by −1 ± 8%. VASP's force constants, with our own sum, agreed within 3% in two cells.", "cautions": ["Some of these results are doubtful; see the notes after them."], "at_300_k_w_per_m_k": 0.846, "its_standard_error_over_the_cells": 0.02, "by_cell_at_300_k_w_per_m_k": {"1": 0.883, "2": 0.894, "3": 0.818, "4": 0.811, "5": 0.859, "6": 0.813}, "thermal_diffusivity_at_300_k_mm2_per_s": 0.415, "by_temperature_w_per_m_k": {"100 K": 0.465, "150 K": 0.626, "200 K": 0.728, "250 K": 0.797, "300 K": 0.846, "400 K": 0.911, "500 K": 0.95, "600 K": 0.975}, "notes_on_the_results": {"cautions": ["In cell 1, some interpolated modes away from Γ are imaginary, and are left out."]}}, "minimum_thermal_conductivity": {"method": "Cahill and Pohl's formula, for comparison, with the speeds of sound from Voigt's averages of VASP's r²SCAN+rVV10 elastic constants. For those a learned potential proposed how the ions follow a strain.", "known_error": "For about 75 oxides and nitrides, the value at 300 K was a median 1.0 times the measured one, and 0.7 to 1.6 for eight in ten. Such cells' Young's moduli average about a fifth under the measured ones, so the speeds are probably a tenth low.", "longitudinal_and_transverse_speeds_km_per_s": [5.79, 3.1], "at_300_k_w_per_m_k": 1.0, "at_high_temperature_w_per_m_k": 1.2}, "thermodynamics": {"method": "Our harmonic sums over the same r²SCAN+rVV10 modes of our DFT code, at constant volume.", "known_error": "They weren't checked against measurements. They leave out anharmonicity, expansion, the glass transition and the configurational entropy.", "heat_capacity_j_per_g_k": {"100 K": 0.291, "150 K": 0.446, "200 K": 0.567, "250 K": 0.662, "300 K": 0.739, "400 K": 0.849, "500 K": 0.919, "600 K": 0.966}, "vibrational_entropy_at_300_k_j_per_k_and_mole_of_atoms": 16.8, "zero_point_energy_mev_per_atom": 86.7}, "vibrations": {"method": "Our sums over the same harmonic r²SCAN+rVV10 modes and Allen–Feldman diffusivities of our DFT code, with the cells pooled. A participation ratio is 1 where all atoms share a mode's energy equally.", "known_error": "They weren't checked against measurements. In four cells of various glasses, VASP's wavenumbers agreed within about 5 cm⁻¹ (root mean square). So small a cell describes the lowest band poorly, and overstates a localised mode's participation ratio.", "columns": ["per cent of the modes", "their mean diffusivity in mm²/s", "per cent of the conductivity at 300 K", "their mean participation ratio at Γ", "per cent of the infrared intensity at Γ, by the Born charges of every cell"], "by_wavenumber_per_cm": {"0 to 100": [6.4, 0.831, 18.9, 0.36, 0.9], "100 to 200": [16.5, 0.586, 33.2, 0.4, 3.8], "200 to 300": [16.1, 0.449, 23.1, 0.42, 7.7], "300 to 400": [12.8, 0.306, 11.3, 0.43, 7.5], "400 to 500": [11.4, 0.237, 6.7, 0.41, 9.8], "500 to 600": [7.2, 0.17, 2.6, 0.32, 6.2], "600 to 700": [5.0, 0.135, 1.2, 0.23, 4.6], "700 to 800": [5.1, 0.122, 0.9, 0.19, 6.5], "800 to 900": [3.7, 0.066, 0.2, 0.08, 11.5], "900 to 1000": [8.0, 0.147, 0.9, 0.17, 22.4], "1000 to 1100": [6.3, 0.2, 0.8, 0.15, 15.3], "1100 to 1200": [1.5, 0.216, 0.2, 0.08, 3.8]}}, "dielectric_response": {"method": "Perturbation theory in r²SCAN+rVV10 by our DFT code, on a shifted 2×2×2 mesh, with the ions' part from the harmonic modes at Γ. One soft mode can dominate that part in a cell, so these are medians over every cell.", "known_error": "These weren't themselves checked against measurements. In 356 oxide cells both constants were a median 2% above those of a method in VASP, whose static constant erred by about 25% against measured oxides. That one was 1.6 to 1.8 times too high for five of nine films with much La or Zr, and only 0.4 to 0.6 of the four highest measured constants, those of Nb₂O₅, SrTa₂O₆, LaLuO₃ and a bismuth borate.", "electronic_dielectric_constant": 2.61, "static_dielectric_constant": 8.24, "mean_born_charges_e": {"Al": 2.6, "Ca": 2.36, "O": -1.76, "Si": 3.0}}, "run_times": ["r²SCAN+rVV10 relaxation, perturbation theory with a field and Allen–Feldman sums in our DFT code, 6 runs (96 to 103 atoms): 389 to 541 s each on 16 vCPUs (AMD EPYC)."]}